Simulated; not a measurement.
{"property": "capture of carriers at a defect's level", "host": "silicon", "formula": "Si", "space_group": "Fd-3m", "defect": "Bi on a site of Si next to an interstitial Si", "symbol": "Bi_Si–Si_i", "level": "(+2/+1)", "method": "Every value is calculated by DFT, and not measured, in our plane-wave PAW DFT code. Each is under its method's name: the screened hybrid HSE06; DD-r²SCAN, which is r²SCAN with a share of 1/ε∞ = 0.089 of unscreened exact exchange; the middle-range hybrid HISS; or plain r²SCAN, whose gap is too narrow. The cell has 216 sites, on r²SCAN's lattice, with a shifted 2×2×2 k-mesh and smooth cutoffs centred on 300 eV (HSE06 and HISS) and 330 eV (DD-r²SCAN and r²SCAN). Each charge's start came from a search of many sites, shapes and spins in r²SCAN and HSE06, on an earlier build. HSE06 relaxed those starts. To find two states that a downhill path joins, one charge's structure is then given the other charge and relaxed. Each method relaxed both states at those spins, and followed each along the line through the minima, with closed shells kept unpolarised. Lower electronic states were searched for at both minima's structures, and not at the other points. The points take a looser SCF tolerance than the default, which moved a test's energy by under 0.2 meV. Where the carrier leaves its orbital on the defect, the difference of the two curves is extended as a straight line. Levels have Kumagai and Oba's correction (Phys. Rev. B 89, 195205), and count from that method's own band edges. Cross-sections follow Alkauskas, Yan and Van de Walle (Phys. Rev. B 90, 075202), on each method's anharmonic curves. All take HSE06's electron–phonon coupling with the bands within 26 meV of the edge, uncorrected for the cell's charge, and a point charge's Sommerfeld factor at HSE06's harmonic mean mass. That analysis is by our own code. There is no spin–orbit coupling, dispersion term, vibrational entropy or narrowing of the gap by vibrations.", "lab_check": {"result": "This kind missed most of the marks that were set before it was compared with measurements. Only its levels passed. The figures are HSE06's, mostly for Si, Ge and GaN, and no gate oxide or silicon nitride was checked.", "levels": "Passed in HSE06 and DD-r²SCAN, and missed in the other two. 55 of 57 were found, and missed by 0.13 eV on average (10% of the gap), and by up to 0.67. DD-r²SCAN's missed by 0.13, HISS's by 0.18 and r²SCAN's by 0.28. Differences within a host missed by 0.14 eV, which is 90% of their mean size, though those over 0.2 eV had the right sign in 93% of pairs. The only three in oxides (Ga₂O₃ and ZnO) were all about 0.4 eV too shallow (34 to 71% of their depth). HSE06's gaps of GaN and AlN are 8% too narrow, and the other hybrids' 5 to 16% too wide. Oxides' gaps may be further off.", "relaxation_energies": "Missed. 20 were too large by 0.17 eV on average (53% of the measured mean), as an offset and not a factor, and the other hybrids' were larger still. In GaN about 0.07 eV of that comes from how the measured ones are defined. Changes within a host were good to 28%, and those over 0.1 eV had the right sign in 96% of pairs. Ten phonon energies were 37% too low, largely as they leave out the ions beyond the cell.", "light": "Missed. All 16 energies were too low, by 0.45 eV on average (17%; DD-r²SCAN's missed by 12% and HISS's by 11%) and by up to 1.3 in ZnO, though changes over 0.2 eV within a host all had the right sign. Ten widths in GaN were within 11% on average, but their order was unreliable.", "cross_sections": "Missed badly. 30 of 44 got a value. The 16 that release under three times their relaxation energy were off by a median factor of 10, and by up to 10⁵. The other 14 were off by a median factor of about 6,000, and by up to 10¹⁰ or more, nearly all too low, as were all 7 at attractive centres.", "barriers": "Missed. The cross-sections' own had a value for only 11, which missed by 0.02 eV on average, or as much as their size. Of the 16 classical barriers on the curves, 8 were under 0.1 eV, and the rest were 0.12 to 2.3 eV. So a high barrier or a small cross-section here doesn't show that the real capture is slow."}, "known_error": "A random sample, of 69 levels of 25 defects, was repeated in HSE06 in a cell about twice as large, at one k-point. In gaps over 2 eV the levels moved by 0.3% of the gap on average, the relaxation energies by 1.5% of their mean and the barriers by 5% of theirs. In narrower gaps those were 1.3%, 7% and 27%, the last mostly in a few cases. Cross-sections typically moved under twofold, but at worst by over 10⁵ (in Ge). By the later, fuller set of those repeats, about one in nine distances between the minima, and one in seven Huang–Rhys factors, moved by 10% or more. Searching 26 crossings in all coordinates changed their barriers by about 20% of their mean, and lowered 5 by over 0.1 eV. In a small cell, VASP's HSE06 repeated 172 sums of the two relaxation energies to 0.3% of their mean in the wider gaps, and to 0.5% in the narrower. In one more it ended in another electronic state, and was 55% higher. A barrier that rests on an extended curve is rough. Searching 61 defects again, with three times the random moves, found a lower state at 7 of their 183 stable charges (4%).", "definitions": "Q is the mass-weighted distance along the straight line from the higher charge's minimum (x = 0) to the lower's (x = 1). A charge's relaxation energy is its energy at the other's structure above its own minimum. Its phonon energy is from the cell's curvature along Q about that minimum, and its Huang–Rhys factor counts the phonons in its relaxation. A barrier on the curves is the least classical energy at which the two states meet, with the carrier at its band's edge. Tunnelling or a crossing off the line can make a real activation energy far lower, and a repulsive centre's field adds to it. Marcus's is (released − λ)²/4λ, for the mean relaxation energy λ, where the two are within twofold. A capture is inverted if it releases more than the final charge's relaxation energy. Light's energies are vertical ones, between the level and that band's edge. They're given where they lie in the gap and both charges keep the carrier on the defect, and don't show that it glows. A width is at half height, for a Gaussian. It takes one vibration along the line for all those in the cell, and so is narrower than they would give wherever soft and stiff ones both take part. A cross-section is for direct capture by many phonons alone, into one final structure, and is the coefficient over √(3kT/m), with the density-of-states mass. It leaves out capture through excited or hydrogen-like states, other vibrations, Auger capture and light, so a real one can be far larger. The carrier is taken to be in its band, though many oxides trap holes by themselves. A host's atom between the sites, with an empty site beside it, has sometimes just swung aside by about 1 Å, with its bonds whole. A small v is a vacancy.", "notes_with_values_in_HSE06_unless_they_name_another_method": ["Some of these results are doubtful; see the notes after them."], "band_gap_eV": {"HSE06": 1.14, "DD-r²SCAN": 1.15, "HISS": 1.42, "r²SCAN": 0.77}, "level_above_valence_band_eV": {"HSE06": 0.09, "DD-r²SCAN": 0.38, "HISS": 0.28, "r²SCAN": 0.07}, "distance_between_the_minima_u½Å": {"HSE06": 4.73, "DD-r²SCAN": 7.64, "HISS": 4.01, "r²SCAN": 8.0}, "longest_move_of_an_atom_Å": {"HSE06": 0.74, "DD-r²SCAN": 1.17, "HISS": 0.63, "r²SCAN": 1.18}, "states": [{"charge": 2, "net_spin_μB": 1, "structure_in_HSE06": "One Si lies between the sites, with 9 Si at 2.41 to 3.01 Å and 1 Bi at 2.75 Å. One Bi lies on a 4-fold site of Si, with 5 Si at 2.62 to 3.08 Å. Those two atoms are 2.75 Å apart.", "relaxation_energy_eV": {"HSE06": 0.28, "DD-r²SCAN": 0.53, "HISS": 0.3, "r²SCAN": 0.42}, "phonon_energy_meV": {"HSE06": 11, "DD-r²SCAN": 34, "HISS": 13, "r²SCAN": 24}, "Huang_Rhys_factor": {"HSE06": 25.0, "DD-r²SCAN": 16.0, "HISS": 23.0, "r²SCAN": 17.0}}, {"charge": 1, "net_spin_μB": 0, "structure_in_HSE06": "One Si lies between the sites, with 6 Si at 2.44 to 3.01 Å and 1 Bi at 2.62 Å. One Si lies between the sites, with 7 Si at 2.34 to 2.88 Å. One Bi lies on a 4-fold site of Si, with 4 Si at 2.61 to 2.65 Å. A 4-fold site of Si is empty, 1.62 Å from the Si, 1.43 Å from the Si and 2.41 Å from the Bi.", "relaxation_is_a_rough_one_from_an_extended_curve_in": "r²SCAN", "relaxation_energy_eV": {"HSE06": 0.5, "DD-r²SCAN": 0.23, "HISS": 0.42, "r²SCAN": 0.4}, "phonon_energy_meV": {"HSE06": 19, "DD-r²SCAN": 25, "HISS": 18, "r²SCAN": 18}, "Huang_Rhys_factor": {"HSE06": 27.0, "DD-r²SCAN": 9.2, "HISS": 23.0, "r²SCAN": 22.0}}], "electron_capture": {"reaction": "Bi_Si–Si_i(+2) + e⁻ → Bi_Si–Si_i(+1)", "centre": "attractive", "energy_released_eV": {"HSE06": 1.05, "DD-r²SCAN": 0.77, "HISS": 1.14, "r²SCAN": 0.7}, "barrier_rests_on_an_extended_curve_in": "HSE06, DD-r²SCAN and HISS", "barrier_on_the_curves_eV": {"HSE06": "0.3 to over 2.5, by where the extension begins", "DD-r²SCAN": "0.1 to 0.8, by where the extension begins", "HISS": "0.4 to 0.9, by where the extension begins", "r²SCAN": "not found, as too few points count"}, "Marcus's_barrier_eV": {"HSE06": 0.28, "HISS": 0.42, "r²SCAN": 0.05}, "emitted_light_eV": {"HSE06": 0.55, "DD-r²SCAN": 0.54, "HISS": 0.72}, "its_width_at_0_K_eV": {"HSE06": 0.15, "HISS": 0.17}, "no_cross_section": "The curves give none."}, "hole_capture": {"reaction": "Bi_Si–Si_i(+1) + h⁺ → Bi_Si–Si_i(+2)", "centre": "repulsive", "energy_released_eV": {"HSE06": 0.09, "DD-r²SCAN": 0.38, "HISS": 0.28, "r²SCAN": 0.07}, "barrier_on_the_curves_eV": {"HSE06": 0.05, "DD-r²SCAN": 0.07, "HISS": 0.0, "r²SCAN": 0.18}, "Marcus's_barrier_eV": {"HSE06": 0.06, "HISS": 0.0, "r²SCAN": 0.07}, "absorbed_light_that_frees_the_carrier_eV": {"HSE06": 0.59, "DD-r²SCAN": 0.6, "HISS": 0.7}, "direct_multiphonon_cross_section_at_300_K_cm²": {"HSE06": 6.7e-17, "HISS": 6.2e-16}, "its_range_among_the_hybrids_in_decades": 1.0, "in_HSE06": {"coupling_eV_per_u½Å": 0.0094, "coupling_taken_at": "Bi_Si–Si_i(+2)", "Sommerfeld_factor_at_300_K": 0.042, "coefficient_at_300_K_cm³_per_s": 1e-09, "cross_section_cm²": {"150 K": 6.1e-18, "450 K": 1.5e-16}, "its_activation_energy_near_300_K_eV": 0.06}}, "agreement_between_methods": {"the_level_lies": {"in the gap's lower half": "HSE06, DD-r²SCAN, HISS and r²SCAN"}, "the_electron's_capture_is": {"inverted": "HSE06, DD-r²SCAN, HISS and r²SCAN"}, "the_hole's_capture_is": {"not inverted": "HSE06, DD-r²SCAN, HISS and r²SCAN"}, "range_of_λ_among_the_hybrids_as_percent_of_its_mean": 8}, "atoms_in_HSE06": {"orbital_that_takes_the_carrier": "By Löwdin's projections at x = 0.43 and one k-point, which can make like atoms differ, it has 36% on Si2 (mostly p), 7% on Bi1 (mostly p) and 5% on Si1 (mostly p), and 10% on the half of the atoms that is furthest from the defect.", "bonds_and_near_distances_that_change_most_Å_from_+2_to_+1": ["Si2–Bi1 3.076 → 3.840", "Si1–Si8 2.657 → 2.476", "Si1–Si7 2.656 → 2.476", "Si1–Si4 2.529 → 2.700", "Si3–Si1 2.528 → 2.700", "Si1–Bi1 2.753 → 2.617"], "columns": "atom | place at x = 0, in Å from the defect's middle | move to x = 1, in Å | moments at x = 0 and 1, in μB", "nearest_atoms": ["Bi1 | 0.09 1.37 0.09 | 0.03 -0.01 0.03 | 0.07 0.00", "Si1 | -0.09 -1.37 -0.09 | -0.27 0.20 -0.27 | 0.07 0.00", "Si2 | -1.66 -0.45 -1.66 | -0.41 -0.45 -0.41 | 0.25 0.00", "Si3 | 1.55 -2.90 -1.25 | -0.01 0.02 0.04 | 0.01 0.00", "Si4 | -1.25 -2.90 1.55 | 0.04 0.02 -0.01 | 0.01 0.00", "Si5 | 1.68 2.81 -1.41 | -0.01 0.00 0.01 | 0.02 0.00", "Si6 | -1.41 2.81 1.68 | 0.01 0.00 -0.01 | 0.02 0.00", "Si7 | 0.14 -1.58 -2.73 | 0.08 -0.02 0.00 | 0.03 0.00", "Si8 | -2.73 -1.58 0.14 | 0.00 -0.02 0.07 | 0.03 0.00", "Si9 | 1.65 -0.17 1.65 | 0.00 0.00 0.00 | 0.04 0.00", "Si10 | 0.13 -4.26 0.13 | 0.00 0.01 0.00 | 0.00 0.00", "Si11 | 2.91 -1.50 0.14 | -0.02 0.01 0.01 | 0.01 0.00", "Si12 | 0.14 -1.50 2.91 | 0.01 0.01 -0.02 | 0.01 0.00", "Si13 | -2.69 1.36 -2.69 | 0.04 -0.07 0.04 | 0.04 0.00"]}, "curves_in_HSE06": {"columns": "x | Q in u½Å | the cell's energy in eV above its own minimum, of Bi_Si–Si_i(+2) | of Bi_Si–Si_i(+1). Brackets mark a point that the curve leaves out, as one charge's electrons are changing their state there or before it, and a dash one that wasn't obtained.", "points": ["-1.22 | -5.77 | 2.656 | –", "-1.09 | -5.15 | 1.671 | –", "-0.81 | -3.85 | 0.523 | (1.288)", "-0.41 | -1.92 | 0.074 | (0.773)", "0.00 | 0.00 | 0.000 | 0.502", "0.14 | 0.68 | 0.006 | 0.403", "0.29 | 1.35 | 0.021 | 0.307", "0.43 | 2.03 | 0.045 | 0.216", "0.57 | 2.70 | 0.080 | 0.134", "0.71 | 3.38 | 0.127 | 0.065", "0.86 | 4.05 | 0.192 | 0.018", "1.00 | 4.73 | 0.275 | 0.000", "1.41 | 6.65 | (0.536) | 0.179", "1.73 | 8.19 | – | 0.613", "2.09 | 9.88 | – | 1.382", "2.50 | 11.81 | – | 2.508"]}, "host_crystal": {"primitive_cell_Å": ["0.0000 2.7221 -2.7221", "-2.7221 -2.7221 0.0000", "0.0000 2.7221 2.7221"], "supercell_matrix": [[-3, -6, -3], [-3, 0, 3], [-3, 0, -3]], "nearest_image_Å": 16.3, "means_over_directions_in_HSE06": {"optical_permittivity": 11.22, "static_permittivity": 11.2}, "masses_of_one_band_and_valley_in_HSE06": {"electron": {"density_of_states": 0.32, "harmonic_mean": 0.26}, "hole": {"density_of_states": 0.57, "harmonic_mean": 0.22}}}, "notes_on_the_results": {"notes_with_values_in_HSE06_unless_they_name_another_method": ["This Bi_Si–Si_i(+2) lies 0.19 eV above the lowest that was found at that charge, and so is metastable. The level between the two charges' lowest states is at 0.28 eV from the valence band's edge.", "Bi_Si–Si_i(+2) is never the lowest charge (a negative U), by at least 0.03 eV: +3 and +1 are equal at 0.30 eV from the valence band's edge.", "In the search for starts this pair at +2 lay above its separated parts at every Fermi level, so there it isn't bound, and would last only while they can't move.", "In HSE06 and HISS the range of the electron's barrier includes an extension from a point at which two orbitals seem to mix, which tends to be too high.", "In HSE06, HISS and r²SCAN an atom moves by over 0.6 Å, so one straight vibration describes the change only roughly.", "In DD-r²SCAN and r²SCAN an atom ended over 0.25 Å from its start, so the values are for another structure than HSE06's.", "In DD-r²SCAN the carrier changes its orbital on the defect between the minima. The curves keep to one orbital, so barriers beyond that change are less sure.", "In DD-r²SCAN a curve has a hump between the minima, so the straight line is a poor path, and its barriers, phonon energies and cross-sections may be far off."]}, "run_times": ["HSE06 relaxation and search for lower electronic states in our DFT code, 4 runs (217 atoms): 27 to 49 s each on one H100.", "HSE06 in our DFT code: both charges' relaxations, the points of both curves, and the searches for lower electronic states (217 atoms): 318 s on one H100.", "HSE06 relaxation of the perfect supercell, and band edges in the primitive cell, in our DFT code (216 atoms): 23 s on one H200.", "HSE06 electron–phonon couplings with the band edges in our DFT code (217 atoms): 216 s on one H100.", "DD-r²SCAN in our DFT code: both charges' relaxations, the points of both curves, and the searches for lower electronic states (217 atoms): 703 s on one H100.", "DD-r²SCAN relaxation of the perfect supercell, and band edges in the primitive cell, in our DFT code (216 atoms): 18 s on one H200.", "HISS in our DFT code: both charges' relaxations, the points of both curves, and the searches for lower electronic states (217 atoms): 376 s on one H100.", "HISS relaxation of the perfect supercell, and band edges in the primitive cell, in our DFT code (216 atoms): 29 s on one H100.", "r²SCAN in our DFT code: both charges' relaxations, the points of both curves, and the searches for lower electronic states (217 atoms): 3,734 s on 32 vCPUs (AMD EPYC 9755).", "r²SCAN relaxation of the perfect supercell, and band edges in the primitive cell, in our DFT code (216 atoms): 31 s on 32 vCPUs (AMD EPYC)."]}